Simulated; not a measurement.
{"formula": "C12H13CuN3O8", "space_group": "P-1", "property": "magnetic ground state among collinear orders", "method": {"name": "r²SCAN+rVV10", "program": "dft", "known_error": "On insulators without a U in our tests, it told rightly whether a magnet has a net moment or is an antiferromagnet in 124 of 135, missed measured ordered moments by 0.4 μB on average, and gave an order to 9 of 22 that really have none. Its competing phases and elements may have used any of our builds. Put on one zero, their energies agreed within 0.13 meV per atom in nine of ten, but about one magnetic run in fifty ended in another state."}, "notes": ["The moments are spins alone, and a site's is that within a sphere whose radius is about 0.4 of its atom's shortest bond.", "A label such as N2 counts that element's sites, in the structure's order.", "r²SCAN binds monovalent Cu in oxides too weakly against divalent Cu and the metal, by about 0.1 eV for each Cu atom in our test against measurement. So it makes Cu₂O unstable against CuO and Cu, though the real one is stable.", "Without a U, the gap in r²SCAN+rVV10 of a compound with moments on an open d shell can be several times too narrow."], "caution": "Some of these results are doubtful; see the notes after them.", "values": {"magnetic_order": "antiferromagnetic", "kind_of_order_is_decided_in_this_method": false, "net_moment_μB_per_formula_unit": 0.0, "site_moments_μB": {"N2": [0.05, -0.05], "Cu": [0.71, -0.71], "O1": [0.06, -0.06], "O8": [0.03, -0.03]}, "list_of_orders": [{"order": "spins opposed in all of the Cu–Cu pairs at 4.78 Å, all at 5.01 Å, all at 5.42 Å and none at 11.49 Å", "energy_meV_per_magnetic_atom": -0.2}, {"order": "the ground state's order (spins opposed in all of the Cu–Cu pairs at 4.78 Å, all at 5.01 Å, all at 5.42 Å and all at 11.49 Å)", "energy_meV_per_magnetic_atom": -0.2}, {"order": "spins opposed in none of the Cu–Cu pairs at 4.78 Å, all at 5.01 Å, all at 5.42 Å and all at 11.49 Å", "energy_meV_per_magnetic_atom": -0.1}, {"order": "spins opposed in none of the Cu–Cu pairs at 4.78 Å, all at 5.01 Å, all at 5.42 Å and none at 11.49 Å", "energy_meV_per_magnetic_atom": -0.1}, {"order": "parallel spins", "energy_meV_per_magnetic_atom": 0}]}, "structure": {"cell": {"a": 6.885, "b": 8.917, "c": 12.181, "alpha": 98.3, "beta": 105.7, "gamma": 103.42}, "sites": [["N", "2i", 0.0625, 0.2123, 0.0301], ["N", "2i", 0.2032, 0.1463, 0.599], ["N", "2i", 0.324, 0.0592, 0.6454], ["H", "2i", 0.0533, 0.5901, 0.1046], ["H", "2i", 0.0695, 0.0533, 0.2581], ["H", "2i", 0.1084, 0.523, 0.4198], ["H", "2i", 0.1371, 0.5293, 0.7698], ["H", "2i", 0.2067, 0.4453, 0.327], ["H", "2i", 0.2756, 0.8386, 0.8401], ["H", "2i", 0.3096, 0.7513, 0.7094], ["H", "2i", 0.3797, 0.6937, 0.1127], ["H", "2i", 0.4257, 0.1807, 0.0105], ["H", "2i", 0.4705, 0.0739, 0.6364], ["H", "2i", 0.4549, 0.7561, 0.4939], ["H", "2i", 0.5094, 0.9165, 0.8055], ["H", "2i", 0.5012, 0.3541, 0.4128], ["Cu", "2i", 0.2013, 0.2991, 0.4992], ["C", "2i", 0.0304, 0.1097, 0.6318], ["C", "2i", 0.0418, 0.9976, 0.7005], ["C", "2i", 0.0929, 0.3866, 0.893], ["C", "2i", 0.1242, 0.8054, 0.411], ["C", "2i", 0.1772, 0.2886, 0.959], ["C", "2i", 0.2001, 0.4535, 0.8228], ["C", "2i", 0.2345, 0.9687, 0.7087], ["C", "2i", 0.3393, 0.8635, 0.7698], ["C", "2i", 0.366, 0.2584, 0.9584], ["C", "2i", 0.3896, 0.4242, 0.82], ["C", "2i", 0.4729, 0.3282, 0.8891], ["C", "2i", 0.5021, 0.4917, 0.7406], ["O", "2i", 0.0667, 0.7035, 0.4694], ["O", "2i", 0.1135, 0.7726, 0.9787], ["O", "2i", 0.1279, 0.4232, 0.3854], ["O", "2i", 0.1464, 0.1359, 0.0944], ["O", "2i", 0.2966, 0.8303, 0.3926], ["O", "2i", 0.3023, 0.4837, 0.2304], ["O", "2i", 0.3897, 0.5171, 0.6472], ["O", "2i", 0.4337, 0.2666, 0.4461]], "relaxed_in": "r²SCAN+rVV10", "starting_structure": "a measured one from the Crystallography Open Database"}, "ground_state": {"method": "r²SCAN+rVV10", "program": "dft", "energy_above_hull_meV_per_atom": 275}, "notes_on_the_results": {"notes": ["By their coarse meshes of k-points, the list's energies can be several meV off.", "The lowest orders that were compared lie within 1 meV per magnetic atom of each other, so in this method the crystal would order only below about 10 K, if at all, unless other pairs of spins couple more strongly.", "Its volume ends 7% smaller than in the measured structure from which it began. The calculation leaves out thermal and zero-point expansion.", "The magnetic order is undecided, since the lowest states are too close to rank with confidence. One of them has a net moment of 1.0 μB per formula unit, and the values are for another. Spins are opposed in all of the Cu–Cu pairs at 4.78 Å and in all at 5.01 Å. The spins form alternating (010) layers, 3.4 to 5.1 Å apart.", "This is the lowest state found from 17 collinear starts. The list's distances and energies, per Cu, are from rougher runs with fewer k-points, on the structure relaxed from parallel spins. With the full k-points, and relaxed only where that promised a gain, this state lies 0.2 meV per Cu below parallel spins. Relaxing this order promised next to no gain, so its structure is the one to which the parallel start relaxed. The gap depends on the order: in r²SCAN+rVV10 and on the same k-points, another state, with a net moment of 1.0 μB per formula unit, has a gap that is 0.08 eV narrower. The list leaves out further states, from −0.1 up."]}}